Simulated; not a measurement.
{"formula": "Ti6Si2B", "space_group": "P-62m", "property": "dilute substitutional solute", "of": {"solute": "Co"}, "method": {"name": "r²SCAN supercell, relaxed in a fixed cell and corrected for its strain", "program": "dft", "known_error": "In pure non-magnetic metals, plain r²SCAN missed 22 measured heats of solution by 0.13 eV on average and up to 0.5, 32 changes of volume by 0.6 Å³ and up to 3.8, with transition metals' the worst, and 18 bindings with a vacancy by 0.07 eV and up to 0.2, and all three heats at saturation were 0.3 to 0.7 eV too high; no compound was checked."}, "notes": ["One atom of Co took the place of one of B or Si or Ti in a supercell of 54 atoms that repeats every 9.5 Å, and the atoms were relaxed in the fixed cell. Each of four unlike sites was calculated.", "An element's sites are numbered in the order in which the structure lists them."], "values": {"replaces": "B", "heat_of_solution_from_its_element_eV": 0.07, "chemical_potential_of_the_replaced_atom_for_that_heat_from_its_element_eV": -1.97, "heat_of_solution_at_saturation_eV": 0.88, "change_of_volume_Å3_per_solute_atom": 6.8}, "structure": {"cell": {"a": 6.771, "c": 3.305}, "sites": [["Ti", "3f", 0.2386, 0, 0], ["Ti", "3g", 0.5998, 0, 0.5], ["Si", "2c", "1/3", "2/3", 0], ["B", "1b", 0, 0, 0.5]], "relaxed_in": "r²SCAN", "starting_structure": "a measured one from the Crystallography Open Database"}, "ground_state": {"method": "r²SCAN", "program": "dft", "energy_above_hull_meV_per_atom": 0, "magnetic_order": "none"}, "notes_on_the_results": {"notes": ["Its heat of solution on B is 0.07 eV, counted from ferromagnetic fcc Co (space group Fm-3m, lower in r²SCAN than its usual form). That is for the growth of the host that favours the solute most, with a chemical potential, counted from the element at 0 K, of −1.97 eV for B, in equilibrium with elemental Ti and solid Ti₂Si (structure by analogy). The heat would be 0.32 eV on Si, 0.62 eV on Ti1 and 1.43 eV on Ti2, in the growth that favours each. So those differences needn't be site preferences. The Co prefers the site of B to that of Si by 0.34 eV where the host is grown poorest in B, the site of B to that of Si by 0.07 eV where it is poorest in Si, and the site of B to that of Si by 0.24 eV where it is poorest in Ti. At saturation the heat on B is 0.88 eV, with chemical potentials, counted from the elements at 0 K, of −0.82 eV for Co and −1.97 eV for B, in equilibrium with elemental Ti, solid Ti₂Si (structure by analogy) and solid TiCo from the Materials Project. That heat depends on how stable solid Ti₂Si really is, for which only a predicted structure was used. The higher the heat at saturation, the less dissolves. r²SCAN puts the magnetic metal Co too low in energy beside many of its compounds, so a heat that is counted from it may be some tenths of an eV too high, above all where the solute loses its moment.", "With the Co on B, relaxing moves the nearest atoms: 9 Ti by 0.04 Å outwards on average. The Co stays on the site, and as nearest neighbours has 9 Ti at 2.34 to 2.78 Å. By the cell's stress and the host's bulk modulus, each atom of Co would swell the crystal by 6.8 Å³, or 47% of a mean atom's volume. For the fixed cell's strain, 0.02 eV has been taken off its energy there. The Co itself has next to no moment. The cell has a net moment of 0.98 μB. The host's largest moments, up to 0.15 μB, are on 3 Ti at 4.1 Å from the solute's site. The heat is that of this magnetic state, though a real metal may screen such moments, and the functional may overstate them.", "On Si the Co would change the volume by −1.2 Å³, ends 0.64 Å off the site, has a moment of 1.22 μB, and has 6 Ti at 2.45 to 2.65 Å and 1 Si at 2.53 Å. On Ti1 it would change the volume by −8.0 Å³, has a moment of 1.43 μB, and has 2 B at 2.21 Å and 2 Si at 2.62 Å. On Ti2 it would change the volume by −5.5 Å³, has a moment of 1.73 μB, and has 4 Si at 2.58 Å, 6 Ti at 2.89 Å and 1 B at 2.91 Å.", "No site between the atoms was calculated. Each cell was relaxed again after the Co had been pushed 0.3 Å off its place, so that no symmetry could hold it. That gained no more than 0.02 eV. A lower form may still have been missed. Zero-point motion and the entropy of vibrations are left out."]}, "run_times": {"this_property": ["Choice of a supercell: 3 s on 16 vCPUs (AMD EPYC).", "r²SCAN single point, 11 runs: from 26 s (9 atoms, 1,050 k-points) to 5.3 min (54 atoms, 175 k-points, spin-polarised) on 16 vCPUs (AMD EPYC), summing to 24 min.", "r²SCAN relaxation in a fixed cell, 18 runs (54 atoms, 3×3×3 k-mesh): from 25 s (5 steps) to 4.8 min (spin-polarised, 6 steps) on 16 vCPUs (AMD EPYC), summing to 30 min.", "Together these used 15 vCPU-hours.", "Its runs, timed or not, include those on the perfect crystal, but not any shared ones behind its elements' energies and its competing phases."]}}